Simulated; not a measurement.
{"material": "amorphous SiO₂/largely crystalline HfO₂ with an oxide layer of 75% Lu and 25% Dy", "family": "dipole layers between amorphous silica and largely crystalline hafnia", "design": {"dopant": "Dy", "codopant": "Lu", "share": 75}, "added_cations_1e14_per_cm2": {"Dy": 1.81, "Lu": 5.44}, "method": "Learned potentials made this structure. NEP89 quenched the two films, and PET-MAD relaxed them, and then, with every mass set to 25 u, melted the middle of the stack at 5000 K, held it at 3200 K for 4.5 ps, cooled it to 1400 K in 9 ps and then to 100 K, and relaxed it. r²SCAN in our DFT code at 500 eV (PAW, Γ point, dipole correction) then relaxed it for up to 12 steps, towards 0.12 eV/Å. Atoms tagged 0 stayed where the potentials put them, and those tagged 2 moved as one body. The undoped stacks' and crystalline oxides' values were calculated beforehand in our DFT code, with the same PAW files. A threshold shift is the vacuum step of a blank, which is the same stack with a layer of HfO₂, less this stack's. The learned potential is poor for open 4f shells, so it melted Y in place of Dy, and only the DFT relaxation tells the two apart. There Dy is trivalent, with its 4f electrons held in the core, so their levels are left out of the gap.", "check_against_measurements": {"summary": "This method missed its check against measured shifts twice. At first, against the stack with no layer, only three of La, Al, Y, Mg and Sc had the right sign, where four were asked. The blank was brought in after that, and Ti, Ta, Sr and three lanthanides were tried, the last with Y standing in for them in the melt. Differences between layers were then 0.32 V off (root mean square), where 0.25 was allowed and predicting no change gives 0.44. Against the blank, ten of the 11 shifts were too negative, and two of the three measured as positive weren't reproduced. The most negative shift was about twice the largest reported for it, and for the four new elements with negative measured shifts, differences were no better than predicting none. So the check supports a large change's direction, and not its size. Most measured doses are unknown, and two values are inferred from abstracts. The other elements, and the gap, thickness and energy, are unchecked.", "properties": {"threshold shift": {"bar": "missed, with differences between layers 0.32 V off, where 0.25 was allowed and predicting no change gives 0.44, and two of three measured positive shifts not reproduced", "least_change_taken_as_resolved": "0.75 V"}}}, "limits": "There is no silicon channel, gate metal or fixed charge, and the layer was put at the interface by hand. The potentials have no explicit long-range electrostatics. PET-MAD's energies favour large dipoles more than r²SCAN's do, so it probably exaggerates differences between layers. The slab's free faces can set its gap. The melt's height is fixed by an assumed volume for each oxide, which the added thickness mostly repeats.", "caution": "Some of these results are doubtful; see the notes after them.", "zero_of_the_shifts": "The blank only adds HfO₂ to HfO₂, which should shift nothing, yet its vacuum step lies 0.26 ± 0.05 V from that of the stack with no layer, for an unknown cause. So the zero of these shifts is unsure by about that much, and those from the blank were mostly more negative than the measured ones.", "cells": 127, "threshold_shift_V": {"mean": -0.384, "standard_error": 0.072}, "added_thickness_angstrom": {"mean": 2.453, "standard_error": 0.024}, "slab_gap_r2SCAN_plus_HSE06_opening_eV": {"mean": 4.972, "standard_error": 0.044}, "energy_per_cation_from_crystalline_oxide_eV": {"mean": 0.097, "standard_error": 0.031}, "single_cells_shifts_V": [-0.31, -1.04, -1.03, -0.6, -1.04, 1.03, -0.18, -0.48, -1.87, -1.22, -0.12, -0.37, 0.33, 0.05, -0.91, 0.44, -1.9, -0.7, 1.3, -0.42, -0.42, -1.5, 0.08, -0.84, -1.17, -0.28, -1.07, 0.12, -1.35, 0.27, 1.79, -0.9, 0.62, 0.6, -0.62, -1.25, -1.9, 0.39, -0.38, -1.08, -1.29, 0.23, -0.36, -0.66, -0.33, 0.5, -0.19, 0.17, 0.52, -0.76, 0.11, -0.51, -0.66, -0.18, 0.3, -1.31, -0.72, 0.37, -0.49, -1.84, -0.58, -0.02, 0.45, -1.65, -0.37, 0.16, 0.0, -0.41, 0.12, 1.08, 1.32, 1.38, 0.42, -0.41, -0.49, -1.1, 0.39, -1.48, -0.44, -1.36, -0.63, -0.21, -1.16, -1.88, -0.98, -1.67, 0.51, -1.35, 0.34, -0.3, -1.06, -0.55, 0.83, 0.33, -1.09, -0.23, 0.91, -0.17, -0.25, -0.82, 0.05, 0.73, -0.77, 1.03, -1.8, 0.1, 0.11, -0.14, 0.06, -0.53, -0.8, 0.26, -0.03, -1.03, -0.4, 0.11, -2.61, -0.97, -0.35, -0.68, -0.21, 0.36, 0.21, -2.58, -0.83, -0.4, -0.19], "report": "Means over 127 cells, each ± its standard error. Learned potentials melted, quenched and relaxed them, and r²SCAN relaxed their middles further.\nLeft out: 1 because an atom of the melt reached an outer face.\nThreshold shift from the blank: −0.38 ± 0.07 V. Single cells scatter by 0.81 V, with quartiles of −0.94, −0.37 and +0.14 V.\nThat is a dipole of −0.14 ± 0.03 D for each added cation, counted positive where the hafnia's side is positive.\nFrom the stack with no layer, the shift would be −0.12 ± 0.07 V. The check against measurements didn't settle which zero is better.\nFormal ionic charges on the same atoms, with no electronic screening, would give −0.42 ± 0.33 V from the blank.\nIn 4 of the cells, HSE06 at fixed atoms moves the shift by −0.02 ± 0.02 V. That isn't included.\nMeasured with Dy alone, in other stacks: about −0.25 V from a 1 nm cap, of which an unknown share reached the interface (Van Elshocht et al., Journal of Vacuum Science and Technology B 27, 209, 2009).\nNo measured shift was compared for Lu.\nDy: effective coordination number 5.3, with Dy–O bonds of 2.26 Å. Of its oxygens, 47% also bind Si and 54% Hf. Its depths have a standard deviation of 1.8 Å.\nLu: effective coordination number 5.2, with Lu–O bonds of 2.20 Å. Of its oxygens, 48% also bind Si and 57% Hf. Its depths have a standard deviation of 2.0 Å.\nAgainst the stack with no layer, Si–O–Si bridges change by −3.4 ± 0.2 a cell, and oxygens on just one Si by +6.8 ± 0.4. Against the blank, whose HfO₂ itself opens about two bridges, they change by −1.3 ± 0.2 and +2.7 ± 0.4.\nThickness added to the stack with no layer: +2.45 ± 0.02 Å. The melt was held 2.58 Å taller, by an assumed 35.6 Å³ for each added cation with its oxygen, so this thickness mostly repeats an input.\nGap of the whole slab: 4.97 ± 0.04 eV, against 5.09 in the blank. It is r²SCAN's mean of 3.92 eV, plus the 1.05 eV that HSE06 adds in 4 of the cells.\nIn r²SCAN the highest filled state lies 93% on O, with 28% in the two unmelted outer layers. In r²SCAN the lowest empty state lies 48% on O, 41% on Hf, 6% on Si, with 57% in the two unmelted outer layers. A state's shares are as our DFT code divides it among the atoms, and another division would give other shares.\nEnergy to take in a cation from Dy₂O₃ (space group 206, relaxed in r²SCAN in VASP) and Lu₂O₃ (space group 206, relaxed in r²SCAN in VASP): +0.10 ± 0.03 eV. It includes what the fast quench leaves in the glass.\nThe learned potential is poor for open 4f shells, so it melted Y in place of Dy, and only the DFT relaxation tells the two apart. There Dy is trivalent, with its 4f electrons held in the core, so their levels are left out of the gap.\nr²SCAN's root mean square force on the melted atoms was 0.19 eV/Å before it relaxed them. The largest force left in a cell has a median of 0.11 eV/Å, and is at most 0.73.", "notes_on_the_results": {"known_limit": "Where our DFT code holds a lanthanide's 4f shell in the core, it uses pslibrary's PAW files with an added f projector. That projector was set by agreement with VASP, so a repeat in VASP isn't wholly independent. "}, "run_times": ["melt and quench of 2 cells with the learned potential PET-MAD, 64 runs (164 atoms): 2,667 to 5,602 s each on 4 vCPUs (AMD EPYC, Intel Xeon).", "r²SCAN relaxation in our DFT code, 127 runs (164 atoms): 112 to 2,844 s each on 16 vCPUs (AMD EPYC, Intel Xeon).", "HSE06 single point in our DFT code, 4 runs (164 atoms): 563 to 2,771 s each on 16 vCPUs (AMD EPYC, Intel Xeon)."]}